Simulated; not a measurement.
{"formula": "LaBi2O4Br", "space_group": "P4/mmm", "property": "band gap", "method": {"name": "HSE06, without phonons or spin–orbit coupling, but for the values that name the coupling", "program": "dft", "known_error": "In our tests on 56 compounds of Tl, Pb or Bi, HSE06 without spin–orbit coupling missed the measured gap by 0.5 eV on average, and was usually too wide."}, "notes": ["The change that spin–orbit coupling makes to the gap is from HSE06 made self-consistent with it.", "In our tests on 16 gaps under 4 eV, HSE06 with the coupling was 0.2 eV narrower than measured on average, and it can be 1 eV narrower in an ionic crystal."], "values": {"band_gap_eV": 2.08, "gap_type": "indirect", "valence_top_at": "R", "conduction_bottom_at": "Γ", "least_direct_gap_eV": 2.87, "least_direct_gap_at": "Γ", "band_gap_with_spin_orbit_eV": 1.86, "least_direct_gap_with_spin_orbit_eV": 2.67}, "structure": {"cell": {"a": 3.974, "c": 9.403}, "sites": [["La", "1a", 0, 0, 0], ["Bi", "2h", 0.5, 0.5, 0.274], ["O", "4i", 0, 0.5, 0.1612], ["Br", "1b", 0, 0, 0.5]], "relaxed_in": "r²SCAN", "starting_structure": "a calculated one, made by putting other elements into a structure from the Materials Project or the Crystallography Open Database and relaxing it with the learned potential PET-OMat"}, "ground_state": {"method": "r²SCAN", "program": "dft", "energy_above_hull_meV_per_atom": 0, "band_gap_eV": 1.61, "band_gap_with_spin_orbit_eV": 1.4, "magnetic_order": "none"}, "run_times": {"this_property": ["HSE06 single point with band energies (8 atoms, 64 k-points, bands at 1 k-point): 7 s on 16 vCPUs (AMD EPYC).", "HSE06 single point (8 atoms, 36 k-points): 6 s on 16 vCPUs (AMD EPYC).", "HSE06+SOC single point (8 atoms, 36 k-points): 13 s on 16 vCPUs (AMD EPYC).", "Together these used 6.9 vCPU-minutes."]}}